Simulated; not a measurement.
{"material": "amorphous SiO₂/largely crystalline HfO₂ with an oxide layer of 50% La and 50% U", "family": "dipole layers between amorphous silica and largely crystalline hafnia", "design": {"dopant": "U", "codopant": "La", "share": 50}, "added_cations_1e14_per_cm2": {"La": 3.63, "U": 3.63}, "method": "Learned potentials made this structure. NEP89 quenched the two films, and PET-MAD relaxed them, and then, with every mass set to 25 u, melted the middle of the stack at 5000 K, held it at 3200 K for 4.5 ps, cooled it to 1400 K in 9 ps and then to 100 K, and relaxed it. r²SCAN at 500 eV (PAW, Γ point, dipole correction) then relaxed it for up to 12 steps, towards 0.12 eV/Å. Atoms tagged 0 stayed where the potentials put them, and those tagged 2 moved as one body. The undoped stacks' and crystalline oxides' values were calculated beforehand in the DFT code, with the same PAW files. A threshold shift is the vacuum step of a blank, which is the same stack with a layer of HfO₂, less this stack's.", "check_against_measurements": "This method missed its check: for six elements, differences between mean shifts were 0.32 V off, where 0.25 was allowed and predicting no change gives 0.44. That supports a large change's direction, and not its size. The other quantities are unchecked. No measured shift was compared for U.", "limits": "There is no silicon channel, gate metal or fixed charge, and the layer was put at the interface by hand. The potentials have no explicit long-range electrostatics. PET-MAD's energies favour large dipoles more than r²SCAN's do, so it probably exaggerates differences between layers. The slab's free faces can set its gap. The melt's height is fixed by an assumed volume for each oxide, which the added thickness mostly repeats.", "note": "This is one small glass. Its step scatters from glass to glass by 0.6 to 1.2 V, depending on the layer, so only the mean of many is a prediction. A state's shares are as the DFT code divides it among the atoms, and another division would give other shares.", "zero_of_the_shifts": "The blank only adds HfO₂ to HfO₂, which should shift nothing, yet its vacuum step lies 0.26 ± 0.05 V from that of the stack with no layer, for an unknown cause. So the zero of these shifts is unsure by about that much, and those from the blank were mostly more negative than the measured ones.", "threshold_shift_of_all_cells_V": {"mean": -0.339, "standard_error": 0.064, "cells": 125, "mean_from_the_stack_with_no_layer": -0.081}, "r2SCAN": {"vacuum_step_hafnia_less_silica_eV": 0.273, "slab_gap_eV": 1.485, "highest_filled_state_shares": {"Si": 0.0, "O": 0.95, "Hf": 0.05, "U": 0.0, "La": 0.0}, "lowest_empty_state_shares": {"Si": 0.0, "O": 0.1, "Hf": 0.0, "U": 0.89, "La": 0.0}, "threshold_shift_V": -0.669, "largest_force_left_eV_per_angstrom": 0.09, "dopants": {"La": {"effective_coordination_number": 5.99, "oxygen_bond_angstrom": 2.469, "share_of_its_oxygens_on_Si": 0.44, "share_of_its_oxygens_on_Hf": 0.48}, "U": {"effective_coordination_number": 4.14, "oxygen_bond_angstrom": 2.011, "share_of_its_oxygens_on_Si": 0.28, "share_of_its_oxygens_on_Hf": 0.44}}, "Si_O_Si_bridges": 40, "oxygens_on_one_Si": 16, "O_O_bonds": 0}, "structure_from_the_learned_potentials": {"cell_angstrom": [10.5, 10.5, 31.0], "elements": "Si O O Si Si Si Si O O Si Si O Si O O O O O O Si O O Si O O O O Si O Si O Si O O O O O O Si O O O Si O Si O Si Si O Si O Si Si O O Si O O O O O O O Si O Si O O O O O O O O O O Hf O O O O O O Hf Hf O Hf Hf Hf Hf O Hf O O Hf Hf Hf O O O O O O Hf Hf O O O O O O O Hf O O Hf O O O O O Hf O Hf O O O O O O O Hf O Hf O Hf Hf O O O Hf O Hf Hf O U O O O O O U U O O O O O O La U O La O O O La La O O", "tags": "11100111110010101000110110011010100010101011100001110010100110110111010111121121121111111211121121112122112111212211122121112212122112112111221111111111111111111111111111", "positions_angstrom": [[4.675, 6.781, 16.018], [3.334, 4.678, 10.681], [4.104, 9.997, 9.77], [3.596, 3.694, 6.631], [5.059, 10.08, 8.451], [6.035, 6.377, 13.291], [3.205, 5.267, 12.229], [10.286, 0.767, 18.79], [0.893, 8.751, 18.833], [1.765, 8.074, 12.502], [6.963, 6.134, 8.218], [6.933, 4.547, 8.509], [10.001, 9.61, 11.109], [4.485, 0.013, 5.24], [4.766, 3.777, 15.419], [4.47, 0.942, 7.755], [2.418, 0.559, 11.806], [0.477, 1.61, 7.898], [4.698, 9.013, 7.303], [1.615, 8.083, 7.09], [3.148, 8.889, 12.872], [10.277, 5.974, 9.349], [4.222, 6.594, 6.584], [8.684, 6.157, 11.427], [8.946, 3.872, 10.141], [10.227, 4.294, 7.24], [6.672, 10.283, 8.617], [3.637, 0.728, 10.78], [5.73, 2.99, 13.067], [5.058, 1.201, 6.238], [7.935, 5.527, 16.308], [3.952, 9.093, 5.839], [10.111, 10.474, 9.733], [4.401, 7.62, 5.303], [2.312, 8.982, 5.881], [0.42, 6.954, 7.017], [2.628, 4.124, 13.194], [8.428, 6.353, 7.516], [3.052, 3.636, 9.49], [5.656, 6.439, 7.326], [0.777, 8.572, 11.303], [4.059, 3.789, 8.178], [6.22, 2.024, 11.847], [3.154, 2.108, 10.01], [7.563, 3.396, 9.458], [4.502, 2.638, 5.787], [7.608, 0.792, 7.718], [0.862, 3.185, 7.715], [8.03, 2.126, 8.59], [7.709, 7.402, 11.025], [5.003, 1.03, 11.54], [9.751, 5.186, 10.664], [9.959, 5.845, 7.756], [2.048, 3.235, 6.615], [8.62, 8.725, 10.977], [10.395, 0.1, 8.152], [6.977, 7.036, 9.597], [1.39, 3.783, 9.142], [3.802, 5.15, 5.982], [6.624, 7.48, 12.239], [6.469, 2.994, 10.565], [8.996, 0.065, 7.289], [9.338, 3.008, 13.198], [4.944, 2.547, 14.395], [0.916, 9.347, 7.891], [5.469, 0.235, 16.211], [7.43, 1.12, 12.288], [0.999, 8.452, 13.911], [6.688, 1.162, 6.402], [2.227, 6.569, 12.201], [2.917, 7.122, 7.499], [4.59, 8.023, 17.075], [3.885, 7.408, 22.449], [1.188, 3.428, 18.047], [5.647, 6.758, 19.8], [6.823, 0.16, 25.76], [8.508, 0.307, 17.554], [2.398, 1.7, 16.306], [8.753, 5.937, 24.119], [4.767, 3.06, 18.619], [9.178, 8.907, 16.645], [10.017, 3.896, 23.378], [3.556, 9.96, 21.666], [2.527, 7.767, 17.694], [9.961, 7.878, 20.014], [2.608, 0.819, 19.16], [4.58, 1.264, 19.531], [7.301, 5.957, 20.889], [10.486, 2.211, 22.17], [5.35, 5.737, 24.629], [0.974, 8.318, 21.422], [5.592, 2.248, 22.792], [9.005, 7.053, 21.854], [3.663, 9.328, 24.587], [4.755, 8.29, 20.934], [10.429, 5.781, 22.739], [7.689, 7.515, 23.413], [3.982, 2.193, 21.565], [8.031, 3.125, 15.393], [7.96, 9.636, 19.03], [6.735, 4.738, 25.603], [8.872, 1.737, 21.031], [0.455, 7.438, 23.883], [5.583, 9.779, 24.569], [4.791, 4.957, 19.205], [6.753, 8.384, 21.694], [7.497, 2.603, 23.67], [6.449, 5.994, 22.802], [6.356, 1.668, 20.779], [2.95, 5.724, 18.323], [2.075, 2.4, 23.504], [5.344, 5.656, 17.056], [2.827, 0.472, 23.332], [6.148, 7.807, 24.739], [7.214, 5.275, 13.536], [0.142, 7.994, 15.72], [3.344, 4.748, 20.609], [6.468, 0.192, 22.952], [4.709, 4.024, 23.606], [0.88, 6.726, 16.982], [3.596, 6.468, 25.131], [2.907, 3.886, 22.498], [5.566, 9.971, 19.997], [1.944, 9.748, 20.392], [8.631, 9.194, 24.03], [9.975, 0.728, 23.474], [1.203, 3.501, 21.157], [8.988, 2.324, 25.709], [8.688, 4.507, 20.913], [1.924, 5.563, 23.097], [4.543, 1.214, 24.156], [7.652, 3.065, 20.021], [9.969, 0.18, 12.288], [8.265, 0.853, 24.59], [5.917, 1.522, 15.268], [10.307, 9.256, 22.89], [8.389, 3.98, 24.804], [9.266, 9.511, 21.133], [1.206, 0.639, 21.642], [1.054, 0.858, 14.131], [2.546, 7.596, 23.887], [1.542, 9.527, 23.635], [7.38, 10.28, 20.945], [1.569, 4.707, 19.573], [4.69, 5.758, 12.68], [6.893, 3.941, 16.691], [3.297, 8.369, 19.514], [9.535, 6.71, 14.493], [4.872, 0.616, 17.625], [7.732, 2.133, 18.112], [3.152, 6.528, 15.625], [9.226, 4.847, 13.963], [1.128, 1.228, 17.565], [0.403, 6.063, 20.357], [8.344, 6.926, 19.314], [7.038, 4.62, 18.609], [9.94, 1.084, 16.303], [0.211, 4.729, 11.843], [5.712, 7.025, 14.779], [2.406, 4.365, 15.97], [2.64, 10.348, 14.29], [4.423, 9.935, 15.211], [8.69, 0.909, 14.028], [0.362, 4.33, 14.872], [6.931, 10.041, 16.398], [6.085, 4.247, 20.818], [7.133, 7.701, 17.604], [1.094, 2.514, 12.241], [1.788, 9.283, 16.337], [3.612, 1.721, 14.021]]}, "structure_after_r2SCAN": {"cell_angstrom": [10.5, 10.5, 31.0], "elements": "Si O O Si Si Si Si O O Si Si O Si O O O O O O Si O O Si O O O O Si O Si O Si O O O O O O Si O O O Si O Si O Si Si O Si O Si Si O O Si O O O O O O O Si O Si O O O O O O O O O O Hf O O O O O O Hf Hf O Hf Hf Hf Hf O Hf O O Hf Hf Hf O O O O O O Hf Hf O O O O O O O Hf O O Hf O O O O O Hf O Hf O O O O O O O Hf O Hf O Hf Hf O O O Hf O Hf Hf O U O O O O O U U O O O O O O La U O La O O O La La O O", "tags": "11100111110010101000110110011010100010101011100001110010100110110111010111121121121111111211121121112122112111212211122121112212122112112111221111111111111111111111111111", "positions_angstrom": [[4.84, 6.614, 15.936], [3.411, 4.522, 10.693], [4.071, 9.944, 9.74], [3.596, 3.694, 6.631], [5.059, 10.08, 8.451], [6.137, 6.317, 13.212], [3.305, 5.225, 12.175], [10.476, 0.41, 18.606], [1.062, 8.423, 18.669], [1.856, 7.985, 12.312], [6.963, 6.134, 8.218], [6.933, 4.547, 8.509], [10.051, 9.541, 11.051], [4.485, 0.013, 5.24], [4.779, 3.682, 15.357], [4.47, 0.942, 7.755], [2.398, 0.484, 11.793], [0.477, 1.61, 7.898], [4.698, 9.013, 7.303], [1.615, 8.083, 7.09], [3.262, 8.792, 12.657], [10.309, 5.961, 9.344], [4.222, 6.594, 6.584], [8.732, 6.128, 11.404], [8.956, 3.867, 10.114], [10.227, 4.294, 7.24], [6.672, 10.283, 8.617], [3.586, 0.678, 10.721], [5.746, 2.928, 13.006], [5.058, 1.201, 6.238], [8.102, 5.244, 16.113], [3.952, 9.093, 5.839], [10.142, 10.499, 9.742], [4.401, 7.62, 5.303], [2.312, 8.982, 5.881], [0.42, 6.954, 7.017], [2.74, 4.152, 13.223], [8.428, 6.353, 7.516], [3.038, 3.565, 9.465], [5.656, 6.439, 7.326], [0.842, 8.509, 11.155], [4.059, 3.789, 8.178], [6.202, 1.982, 11.763], [3.055, 2.016, 9.93], [7.57, 3.399, 9.443], [4.502, 2.638, 5.787], [7.608, 0.792, 7.718], [0.862, 3.185, 7.715], [8.03, 2.126, 8.59], [7.765, 7.365, 10.983], [4.945, 1.046, 11.45], [9.79, 5.149, 10.647], [9.959, 5.845, 7.756], [2.048, 3.235, 6.615], [8.677, 8.673, 10.854], [10.395, 0.1, 8.152], [6.966, 7.018, 9.598], [1.39, 3.783, 9.142], [3.802, 5.15, 5.982], [6.729, 7.476, 12.234], [6.463, 2.997, 10.531], [8.996, 0.065, 7.289], [9.295, 2.882, 13.036], [4.939, 2.475, 14.315], [0.916, 9.347, 7.891], [5.628, 0.084, 16.029], [7.38, 1.009, 12.149], [1.153, 8.334, 13.755], [6.688, 1.162, 6.402], [2.3, 6.485, 12.007], [2.917, 7.122, 7.499], [4.753, 7.856, 16.986], [4.026, 7.058, 22.305], [1.288, 3.132, 17.914], [5.776, 6.486, 19.64], [6.939, -0.178, 25.61], [8.671, 0.094, 17.399], [2.61, 1.561, 16.217], [8.869, 5.598, 23.97], [5.119, 2.836, 18.401], [9.312, 8.701, 16.544], [10.133, 3.558, 23.229], [3.66, 9.606, 21.548], [2.684, 7.516, 17.565], [10.165, 7.551, 19.878], [2.8, 0.536, 18.974], [4.78, 1.023, 19.381], [7.439, 5.706, 20.72], [10.641, 1.88, 22.065], [5.467, 5.398, 24.48], [1.134, 8.028, 21.265], [5.709, 1.916, 22.67], [9.177, 6.775, 21.723], [3.779, 8.989, 24.438], [4.882, 8.001, 20.822], [10.53, 5.444, 22.62], [7.806, 7.176, 23.264], [4.13, 1.874, 21.395], [8.065, 2.915, 15.254], [7.945, 9.5, 18.837], [6.851, 4.399, 25.454], [9.04, 1.461, 20.87], [0.571, 7.099, 23.734], [5.699, 9.44, 24.42], [4.91, 4.715, 19.088], [6.902, 8.052, 21.513], [7.613, 2.264, 23.52], [6.586, 5.664, 22.633], [6.534, 1.409, 20.642], [3.049, 5.452, 18.175], [2.191, 2.061, 23.355], [5.536, 5.496, 16.958], [2.943, 0.133, 23.182], [6.265, 7.468, 24.59], [7.256, 5.151, 13.421], [0.289, 7.846, 15.574], [3.482, 4.398, 20.449], [6.584, -0.146, 22.803], [4.825, 3.685, 23.457], [1.028, 6.496, 16.733], [3.712, 6.129, 24.982], [3.027, 3.557, 22.365], [5.644, 9.734, 19.94], [2.101, 9.47, 20.236], [8.748, 8.855, 23.881], [10.092, 0.39, 23.325], [1.328, 3.18, 21.017], [9.104, 1.985, 25.559], [8.837, 4.258, 20.775], [2.04, 5.224, 22.947], [4.659, 0.875, 24.006], [7.827, 2.799, 19.902], [9.991, -0.021, 12.334], [8.381, 0.514, 24.44], [5.93, 1.454, 15.165], [10.423, 8.909, 22.74], [8.505, 3.641, 24.655], [9.405, 9.204, 20.93], [1.362, 0.336, 21.486], [1.162, 0.673, 14.143], [2.662, 7.257, 23.738], [1.658, 9.188, 23.486], [7.524, 9.986, 20.814], [1.697, 4.382, 19.455], [4.773, 5.763, 12.585], [7.007, 3.686, 16.651], [3.446, 8.058, 19.383], [9.71, 6.531, 14.365], [5.125, 0.333, 17.505], [7.927, 1.965, 17.939], [3.315, 6.4, 15.54], [9.231, 4.673, 13.903], [1.313, 0.959, 17.389], [0.552, 5.746, 20.196], [8.482, 6.734, 19.167], [7.286, 4.444, 18.465], [10.093, 0.94, 16.172], [0.242, 4.67, 11.835], [5.868, 6.924, 14.716], [2.418, 4.267, 15.873], [2.756, 10.187, 14.125], [4.561, 9.802, 15.041], [8.595, 0.748, 13.918], [0.407, 3.99, 14.679], [7.15, 9.98, 16.064], [6.239, 3.996, 20.611], [7.28, 7.496, 17.466], [1.189, 2.52, 12.416], [1.912, 9.136, 16.194], [3.618, 1.636, 13.9]]}, "run_times": ["melt and quench of 2 cells with the learned potential PET-MAD, 64 runs (170 atoms): 2,102 to 7,234 s each on 4 vCPUs (AMD EPYC, Intel Xeon).", "r²SCAN relaxation, 128 runs (170 atoms): 391 to 4,549 s each on 16 vCPUs (AMD EPYC, Intel Xeon).", "HSE06 single point, 4 runs (170 atoms): 601 to 2,364 s each on 16 vCPUs (AMD EPYC, Intel Xeon)."]}